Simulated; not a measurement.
{"formula": "Ca7NbSi4O17F", "space_group": "Pc", "property": "point defect", "of": {"defect": "F vacancy"}, "method": {"name": "r²SCAN supercell at one k-point, searched from several starting structures in PBEsol, corrected for its size, and set against HSE06's band edges", "program": "VASP 6.6.1, with our DFT code for the band edges and the permittivity, our DFT code for the search for higher spins, and pydefect 0.10.1 for the correction", "known_error": "Seven anion vacancies' levels were 0.6 eV from measured ones on average; formation energies were 0.5 eV off for Schottky and Frenkel pairs, nearly all in halides, and a like calculation of neutral oxygen vacancies was 0.8 eV off."}, "notes": ["Charges from +1 to −1 were calculated, in a supercell of 120 atoms whose images lie 10.9 Å apart. There, at one mean-value k-point, away from Γ, VASP relaxed six defect structures with PBEsol, and then, with r²SCAN, the best at each charge that the defect held. A relaxation stops, often at its first step in the second functional, once it is predicted to gain under 4 meV more in the first or 8 meV in the second, and that gain is counted. One that runs out of steps may have up to 50 meV left. The size correction (after Kumagai and Oba) uses a static permittivity of 9.5 to 13.3 by axis.", "The remaining notes are on the crystal's structure and ground state.", "In a wide-gap oxide of Ti, V, Nb, Ta, Mo or W, the gap in r²SCAN is typically 0 to 15% below the measured edge of absorption, by our tests."], "caution": "Some of these results are doubtful; see the notes after them.", "values": {"host_band_gap_eV": 5.59, "stable_charges": null, "transition_levels": [{"charges": "+1/0", "above_valence_band_eV": 4.5, "below_conduction_band_eV": 1.08}, {"charges": "0/-1", "above_valence_band_eV": null, "below_conduction_band_eV": null}], "formation_energy_with_fermi_level_at_valence_band_top_eV": {"+1": -2.75, "0": 1.75, "-1": null}, "formation_energy_with_fermi_level_in_mid_gap_eV": 0.04, "growth_for_these_energies": {"favours_the_defect": "most", "chemical_potentials_from_elements_at_0_K_eV": {"F": -5.28}, "in_equilibrium_with": ["solid Ca₂Nb₂O₇ from the Materials Project", "solid CaSiO₃ from the Materials Project", "solid Ca₈Si₅O₁₈ from the Materials Project", "solid CaNb₂O₄ from the Materials Project"]}, "opposite_growth": {"chemical_potentials_from_elements_at_0_K_eV": {"F": -3.33}, "in_equilibrium_with": ["O₂ gas at 1000 K and 1 bar", "solid CaSiO₃ from the Materials Project", "solid CaF₂ from the Materials Project", "solid CaNb₂O₆ from the Materials Project"], "adds_to_formation_energy_eV": 1.94}, "unpaired_electrons": {"+1": 0, "0": 1, "-1": null}, "capture_of_a_carrier": {"charge_before": 0, "captures": "hole", "zero_phonon_line_eV": 4.5, "relaxation_energy_eV": 1.25, "mean_phonon_energy_meV": 49, "huang_rhys_factor": 25.4, "classical_barrier_to_nonradiative_capture_eV": 2.12, "emission_peak_if_radiative_eV": 3.26, "emission_width_at_300_K_eV": 0.68}}, "structure": {"cell": {"a": 7.382, "b": 10.436, "c": 10.824, "beta": 109.7}, "sites": [["Ca", "2a", 0, 0.1197, 0], ["Ca", "2a", 0.1358, 0.3345, 0.7345], ["Ca", "2a", 0.2054, 0.1479, 0.3773], ["Ca", "2a", 0.3299, 0.3643, 0.152], ["Ca", "2a", 0.5132, 0.1294, 0.9783], ["Ca", "2a", 0.647, 0.3466, 0.7478], ["Ca", "2a", 0.7135, 0.1677, 0.3908], ["Nb", "2a", 0.8258, 0.3603, 0.1271], ["Si", "2a", 0.0321, 0.4321, 0.4495], ["Si", "2a", 0.3347, 0.0535, 0.6924], ["Si", "2a", 0.4492, 0.4458, 0.4323], ["Si", "2a", 0.8959, 0.0581, 0.7018], ["O", "2a", 0.0158, 0.2805, 0.4687], ["O", "2a", 0.0565, 0.2629, 0.1862], ["O", "2a", 0.1131, 0.0306, 0.6942], ["O", "2a", 0.2602, 0.4733, 0.4776], ["O", "2a", 0.3155, 0.002, 0.5481], ["O", "2a", 0.3912, 0.2021, 0.727], ["O", "2a", 0.4181, 0.4694, 0.8011], ["O", "2a", 0.4561, 0.0348, 0.3138], ["O", "2a", 0.4541, 0.2974, 0.3941], ["O", "2a", 0.6244, 0.4877, 0.5627], ["O", "2a", 0.6418, 0.271, 0.1788], ["O", "2a", 0.7518, 0.2797, 0.9635], ["O", "2a", 0.7622, 0.0058, 0.5608], ["O", "2a", 0.8745, 0.2091, 0.7253], ["O", "2a", 0.9067, 0.4871, 0.3052], ["O", "2a", 0.9031, 0.0236, 0.3302], ["O", "2a", 1.0053, 0.4953, 0.0756], ["F", "2a", 0.233, 0.2528, 0.9564]], "relaxed_in": "r²SCAN", "starting_structure": "a measured one from the Crystallography Open Database"}, "ground_state": {"method": "r²SCAN", "program": "our DFT code", "energy_above_hull_meV_per_atom": 0, "magnetic_order": "none"}, "notes_on_the_results": {"notes": ["Aligned by the mean electrostatic potential, HSE06's valence-band top lies 0.78 eV below r²SCAN's, and its conduction-band bottom 0.45 eV above r²SCAN's, whose gap is 4.36 eV with the supercell's settings. Unless it is said below, a deep level stays put while those edges move, so its depth changes by that edge's shift.", "At a charge of −1 the electron has a wide orbital made of the band's own states, so that electron's energy is counted from the conduction-band bottom, and moves with it from r²SCAN to HSE06.", "At a charge of +1, its 4 nearest Ca (at first 2.31 to 2.42 Å away) move about 0.15 Å outwards. At a charge of 0, with one unpaired electron and 67% of the atoms' spin on four Ca and one Nb, its 4 nearest Ca (at first 2.31 to 2.42 Å away) move about 0.05 Å outwards. At a charge of −1, with two unpaired electrons and 77% of the atoms' spin on two Nb, its 4 nearest Ca (at first 2.31 to 2.42 Å away) move about 0.05 Å outwards.", "Where a closed shell's last filled and first empty orbitals lay close in energy and were at least partly localised, our DFT code relaxed it in r²SCAN both without spin and as a triplet. For the charge of −1, where they lay 0.05 eV apart, the triplet was then relaxed in VASP too, and there it lies 0.91 eV lower than the closed shell once the spread carriers have moved with the band edges (0.46 eV lower before), and so takes its place. No state with opposed spins and no net moment was sought.", "At a charge of 0 the defect can capture a hole from the valence-band top, which frees 4.50 eV. The atoms then move, by 4.2 amu^½ Å in mass-weighted distance, and give 1.25 eV to phonons, so the emission peaks at 3.26 eV. Of that relaxation, 0.41 eV is the correction for the cell's size, mostly for the ions' polarisation beyond it. The motion and its forces are only those within the cell. By the forces that set off that motion, the phonons' mean energy is 49 meV, and so the Huang–Rhys factor is 25. That makes the band 0.58 eV wide at half its height in the cold, and 0.68 eV at 300 K. The two states' parabolas cross 2.1 eV up, which is the classical barrier to capture without light. Any error in HSE06's gap passes into these energies. Stiff modes rule the phonons' mean energy, so the Huang–Rhys factor is a lower bound. The hole is taken from its band's edge, though by this method it first traps itself in this crystal, by 1.06 eV, which would lower the zero-phonon line by as much. In our tests in GaN, this method's emission peaks were 0.15 to 0.9 eV too low.", "This method gives each carrier all of its band edge's move from r²SCAN to HSE06, or none of it, though a carrier may really take a part. Carriers in a wide orbital are given all of it, which raises the calculated state by 0.4 eV at a charge of −1, and may be too much. So the energy at a charge of −1 turns on that, and isn't settled. That leaves the list of stable charges and the level (0/−1) unsettled.", "These numbers aren't settled, and are only for information. The charges that came out stable are +1, 0 and −1.", "F₂ and O₂ are taken as no richer than at 1000 K and 1 bar, and all else is at 0 K. With the Fermi level less than 2.75 eV above the valence-band top its energy is below zero, so it would form until it had pushed the Fermi level back.", "By this method, the last electron at a charge of −1 is bound hardly more deeply, if at all, than one that traps itself in the perfect crystal, which gains 1.17 eV with its self-interaction avoided. So it may belong or pass to the host, and that charge may not be stable. Each charge's spin was chosen at a k-point that splits degenerate levels, and in PBEsol unless another came close there or a triplet was run as above, so a higher one may be the true one. In such a compound of Nb, HSE06's gap may be too wide as well as too narrow, and the levels' depths err with it. The edges' error also passes into the formation energies of charged states, and of those with a shallow or localised carrier.", "Separate calculations, on this crystal or similar ones, suggest that, at a charge of −1, the vacancy may have a lower structure than this search found, in which an atom of another element has left its own site for the empty one. So the values that this is estimated to change most aren't given, and others may be off by some tenths of an eV. The other values and notes are for the structures that were found, which may persist behind a barrier that wasn't calculated."]}, "run_times": {"this_property": ["Our DFT code, r²SCAN single point (60 atoms, 20 k-points): 20 s on 16 vCPUs (AMD EPYC).", "Our DFT code, HSE06 single point with band energies (60 atoms, 6 k-points, bands at 3 k-points): 11 min on 16 vCPUs (AMD EPYC).", "Our DFT code, r²SCAN single point with band energies (60 atoms, 36 k-points, bands at 4 k-points): 36 s on 16 vCPUs (AMD EPYC).", "Our DFT code, r²SCAN DFPT Γ-point phonons, permittivity and Born charges with their ground state (60 atoms, 20 k-points, further k-points of its own for the field's response): 9.6 min on 16 vCPUs (AMD EPYC).", "pydefect, finite-size charge corrections, 9 runs: 2 to 4 s each on 4 vCPUs (AMD EPYC), summing to 28 s.", "Our DFT code, r²SCAN relaxation of a supercell's atoms, to compare its spins (119 atoms, 1 k-point, 5 steps): 5.0 min on 4 vCPUs (Intel Xeon).", "Our DFT code, r²SCAN relaxation of a supercell's atoms, to compare its spins (119 atoms, 1 k-point, spin-polarised, 7 steps): 6.5 min on 16 vCPUs (Intel Xeon).", "Its runs, timed or not, include those on the perfect crystal, and any on an element, but not those behind its hull of competing phases."]}}